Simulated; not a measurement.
{"formula": "Rb3K2ReO6", "space_group": "C2/m", "property": "effective masses", "method": {"name": "r²SCAN without spin–orbit coupling or phonons, as the bare bands' conductivity masses, averaged over each edge's carriers at 300 K", "program": "The DFT code and BoltzTraP2 26.3.1", "known_error": "We have no test on bands as narrow as its holes', whose masses depend strongly on the functional, and whose real carriers often hop as small polarons, while in our tests the electrons' masses of 12 semiconductors were 8% off HSE06's."}, "notes": ["A carrier's mass is the harmonic mean over directions.", "The distance to the next band is the least at one k-point, among the states within 0.1 eV of the edge.", "Spin–orbit coupling on its heavy atoms can change the masses markedly.", "Coordinates of k are in the reciprocal axes of the conventional cell.", "The remaining notes are on the crystal's structure and ground state.", "The gap in r²SCAN is typically 20 to 30% too narrow, by our tests."], "values": {"electron_mass_mₑ": 1.6, "electron_masses_by_direction_mₑ": {"at 6° from [101]": 1.3, "at 6° from [10−1]": 1.7, "along b": 1.9}, "electron_density_of_states_mass_mₑ": 2.2, "effective_density_of_conduction_states_at_300_K_per_cm3": 8e+19, "conduction_bottom_at": "zone-boundary point k = (0, 1, 0)", "distance_to_the_next_conduction_band_eV": 0.19, "hole_mass_mₑ": 9.5, "hole_masses_by_direction_mₑ": {"along [101]": 4.9, "along [10−1]": 12, "along b": 39}, "hole_density_of_states_mass_mₑ": 22, "effective_density_of_valence_states_at_300_K_per_cm3": 2.6e+21, "valence_top_at": "zone-boundary point k = (0.5, 0.5, 0)", "distance_to_the_next_valence_band_eV": 0.0}, "structure": {"cell": {"a": 6.398, "b": 10.981, "c": 6.413, "beta": 109.29}, "sites": [["Rb", "2a", 0, 0, 0], ["Rb", "4g", 0, 0.3282, 0], ["K", "4h", 0, 0.1659, 0.5], ["Re", "2d", 0, 0.5, 0.5], ["O", "4i", 0.3197, 0, 0.6834], ["O", "8j", 0.1822, 0.3777, 0.6801]], "relaxed_in": "r²SCAN", "starting_structure": "a calculated one from the Open Quantum Materials Database"}, "ground_state": {"method": "r²SCAN", "program": "dft", "energy_above_hull_meV_per_atom": 0, "magnetic_order": "none"}, "run_times": {"this_property": ["r²SCAN single point with band energies, 5 runs (12 atoms, 45 k-points): from 7 s (bands at 84 k-points) to 18 s (bands at 320 k-points) on 16 vCPUs (AMD EPYC), summing to 60 s.", "r²SCAN single point with band energies (12 atoms, 45 k-points, bands at 1 k-point): 6 s on 4 vCPUs (AMD EPYC).", "BoltzTraP2, band interpolation and Boltzmann transport (12 atoms, 7 bands, 609 irreducible k-points): 7 s on 4 vCPUs (AMD EPYC).", "Together these used 17 vCPU-minutes."]}}